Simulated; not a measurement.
{"title": "NF₃ breaking its N–F bond, on bare GaAs(110)", "sort": "an etchant's dissociation", "process": "chemical etching, by neutral molecules or atoms in a vacuum, with no ions, light or solvent", "equation": "the surface + NF₃(g) → F (on 1 Ga) + NF₂ (on 1 As)", "notation": "A star marks an atom that is bound to the rest of the solid, a dot a dangling bond, and (g) one molecule or atom in the gas.", "surface": "bare GaAs(110).", "molecules": ["NF₃, nitrogen trifluoride"], "series": [{"series": "A molecule breaks one of its bonds on a bare surface (the surface: bare GaAs(110))", "what_changes": "the etchant", "here": "NF₃"}, {"series": "A molecule breaks one of its bonds on a bare surface (the etchant: NF₃)", "what_changes": "the surface and its site", "here": "bare GaAs(110)"}], "method": {"slab": "The slab was cut from the bulk crystal, with 5 atomic layers and a bare, relaxed back. The lowest 2 are held. For this record DFT relaxed all but the 24 held atoms of the slab's 60 (Ga₃₀As₃₀), in a periodic cell of 11.98 by 11.30 Å at 90° (1.35 nm²) that is 25 Å high. The cell's sides and the held atoms' places were set beforehand, with our DFT code, another plane-wave PAW code.", "dft": "Plane-wave PAW DFT in VASP 6.6.1, with a cutoff of 500 eV, a 2×2 mesh of k-points shifted from Γ by 0.5 and 0.5 of a step, Gaussian smearing of 0.01 eV and a dipole correction. Each gas is one molecule in a box, at the same cutoff. The PAW datasets are VASP's As_GW, As_d, F_GW_new, Ga_d and N_GW_new, whose projectors are applied in real space on slabs. Of an element's two, the one with the d shell as valence is for its atoms in the bonds that the search named, those that leave, those bound to N, O or F before the step, and a gas's. Structures were converged on r²SCAN+rVV10's own forces, to 0.045 eV/Å unless a doubt says otherwise, by our optimiser, in which a learned potential only chooses the next point. Each energy is then a single point from a fresh start, with its total moment held at a whole number. Where a closed shell on a slab had orbitals that polarise easily, or a narrow gap, a start with opposed moments was tried too, and a triplet if that won, if the gap was narrow or, in r²SCAN+rVV10, if one atom had filled and empty levels close together. A molecule with a small gap was tried at other total moments. Other methods began from r²SCAN+rVV10's moments, and on a slab kept an open shell's total. The lowest state is given, and that search can miss a lower one. The values in HSE06-D3(BJ), rev-vdW-DF2 and RPBE are such single points on r²SCAN+rVV10's structures, and not those methods' own minima or saddles. RPBE has no dispersion term, so can put a state that dispersion binds, as it does a large adsorbed molecule, far too high. Short launches in RPBE start each run, seed its spins, and print the charges of r²SCAN+rVV10's orbitals, which they then hold still. Their energies and forces, of which VASP can warn, aren't used. HSE06's exact exchange is on VASP's coarser grid (PRECFOCK = Fast), which by an estimate puts about 1% of such cases off by 0.02 to 0.05 eV, or over 10% of a small value.", "search": "Paths were searched with the potential PET-MAD (PET-MAD-S 1.6, learned from r²SCAN without spin), with D3(BJ) added. From 4 choices of reacting atoms it relaxed 109 poses with the bonds half made, tried to climb from 16 of them to saddles, and drove the bonds from 10 other starts, and found 14 paths, repeats included. The choices were of these sorts: with only F drawn to Ga; with F drawn to Ga and N to As; with F drawn to Ga and N to Ga. 6 of the lowest paths were then tried in DFT. The record gives one that runs downhill from the gas if there is one, and otherwise the lowest, preferring those without side reactions. Each saddle has a negative curvature in DFT, and was followed down on both sides. A lower path, or another reaction altogether, may exist. Any barrier between the gas and the path's start wasn't searched for in DFT. Beside those counts, a second search from 40 new starts, with another learned potential, offered DFT no further path. The lowest product was sought from poses of the whole gas, and then by 200 relaxations in another learned potential, with the fragments set down at random sites or as in like cases' products. DFT relaxed 3 of the forms that those searches gave. The times that are listed leave out those searches' runs on the potentials.", "zero_point_terms": "They are harmonic, from the vibrations of 8 atoms at and around the reacting bonds, with all the others held. DFT's are from central differences of 0.03 Å, which soften the turning of an X–H, so that a free H₂'s or HF's reads up to about 200i cm⁻¹. "}, "known_errors": ["This sort of step hasn't been checked against measurements. Where 17 saddles from the same search were set against experiments, mostly for small molecules on silicon and metals, r²SCAN+rVV10's energy from the gas was off by 0.38 eV on average (70% of their mean size), and too low in 16. These checks, and any counts of repeated searches, are from calculations in our DFT code, another code. The quickest 26 of 28 steps that were searched afresh in both codes had the same sort of outcome, though in one a search found only a part of the path. Their r²SCAN+rVV10 barriers and other energies differed by a mean 0.018 eV (under 2%), and by at most 0.05 eV but for two reaction energies (0.13 and 0.28 eV), whose searches probably found different products. The other 2 weren't compared.", "In a random 44 steps with a whole barrier, a harder search from another seed moved that by a mean 0.04 eV (3%), and lowered no highest saddle by over 0.05 eV, but in two it found only a barrier 0.3 or 0.5 eV (5 or 48%) higher. Of eight with a partial or stray path, it lowered one by 1.05 eV (75% of those barriers' mean). Of 11 with no barrier, it gave a saddle in one. ", "Energies are electronic ones, extrapolated to no smearing, with no zero-point, thermal or entropy terms and no spin–orbit coupling. They hold for this slab and coverage, and the slab's size wasn't varied for this case.", "The usual search tries only some starts, at nearby pairs of sites, so for a dissociation it can miss a much easier route, such as an attack from another side or by a farther atom."], "reacting_bonds": {"mechanism_searched": "One N–F bond parts. The halves were drawn towards open atoms of the surface, but are free to end anywhere, or to part further.", "site_and_mechanism": "with only F drawn to Ga", "bonds_to_break": ["F62–N61"], "pairs_that_the_search_drew_together": ["Ga49–F62"]}, "outcome": "One saddle was found on the path. The lowest product found with no other bond of the gas parted is another form of F (on 1 Ga) + NF₂ (on 1 As).", "values": [{"quantity": "barrier", "definition": "The energy of the saddle less that of the adsorbed complex. The path itself starts 0.04 eV above the latter, and no barrier between those two was calculated.", "eV": {"r²SCAN+rVV10": 0.12, "HSE06-D3(BJ)": 0.37, "rev-vdW-DF2": 0.09, "RPBE": 0.22}, "agreement": "The slab's 3 methods with dispersion span 0.28 eV, or 233% of r²SCAN+rVV10's value.", "zero_point_term_to_add_eV": {"r²SCAN+rVV10": -0.04}}, {"quantity": "saddle's energy from the gas", "definition": "The energy of the saddle less that of the reactants apart. It's negative where the saddle lies below the gas's level.", "eV": {"r²SCAN+rVV10": -0.12, "HSE06-D3(BJ)": 0.17, "rev-vdW-DF2": -0.07, "RPBE": 0.42}, "agreement": "The slab's 3 methods with dispersion disagree on the sign, and span 0.29 eV, or 242% of r²SCAN+rVV10's value. RPBE, without dispersion, has the opposite sign to r²SCAN+rVV10.", "zero_point_term_to_add_eV": {"r²SCAN+rVV10": -0.02}}, {"quantity": "reverse barrier", "definition": "The energy of the saddle less that of the path's end.", "eV": {"r²SCAN+rVV10": 1.99, "HSE06-D3(BJ)": 2.12, "rev-vdW-DF2": 1.95, "RPBE": 1.86}, "agreement": "The slab's 3 methods with dispersion span 0.17 eV, or 9% of r²SCAN+rVV10's value.", "zero_point_term_to_add_eV": {"r²SCAN+rVV10": 0.0}}, {"quantity": "largest rise", "definition": "Each method's own largest rise from one state to a later one, between the reactants and the products, among the states that it calculated. In r²SCAN+rVV10 it's from the adsorbed complex to the saddle.", "eV": {"r²SCAN+rVV10": 0.12, "HSE06-D3(BJ)": 0.37, "rev-vdW-DF2": 0.09, "RPBE": 0.42}, "agreement": "The slab's 3 methods with dispersion span 0.28 eV, or 233% of r²SCAN+rVV10's value.", "zero_point_term_to_add_eV": {"r²SCAN+rVV10": -0.04}}, {"quantity": "adsorption energy", "definition": "The energy of the adsorbed complex less that of the reactants apart. It's negative where the gas binds, before it reacts. Only places near the reacting sites were searched.", "eV": {"r²SCAN+rVV10": -0.24, "HSE06-D3(BJ)": -0.2, "rev-vdW-DF2": -0.15, "RPBE": 0.2}, "agreement": "The slab's 3 methods with dispersion agree on the sign, and span 0.09 eV, or 38% of r²SCAN+rVV10's value. RPBE, without dispersion, has the opposite sign to r²SCAN+rVV10.", "zero_point_term_to_add_eV": {"r²SCAN+rVV10": 0.03}}, {"quantity": "reaction energy", "definition": "The energy of the path's end less that of the reactants apart. It's negative where the step releases energy. The product is the minimum in which this path ends, and may not be the lowest.", "eV": {"r²SCAN+rVV10": -2.11, "HSE06-D3(BJ)": -1.95, "rev-vdW-DF2": -2.02, "RPBE": -1.44}, "agreement": "The slab's 3 methods with dispersion agree on the sign, and span 0.16 eV, or 8% of r²SCAN+rVV10's value. RPBE, without dispersion, has the same sign as r²SCAN+rVV10.", "zero_point_term_to_add_eV": {"r²SCAN+rVV10": -0.01}}, {"quantity": "reaction energy to the lowest product found", "definition": "The energy of the same bond's splitting, to the lowest product of a separate search over sites and conformers, which a learned potential proposed and DFT relaxed. No path to that product was calculated. This case's series take this value. In it N61 is bonded to F64, F63 and As55; F62 is bonded to Ga49.", "eV": {"r²SCAN+rVV10": -2.53, "HSE06-D3(BJ)": -2.39, "rev-vdW-DF2": -2.39, "RPBE": -1.78}, "agreement": "The slab's 3 methods with dispersion agree on the sign, and span 0.14 eV, or 6% of r²SCAN+rVV10's value. RPBE, without dispersion, has the same sign as r²SCAN+rVV10."}], "rate_constants": {"about": "log₁₀ of rates in s⁻¹ over one saddle at one site, by harmonic transition-state theory. Each takes its method's energies, and r²SCAN+rVV10's quantum vibrations of the atoms that the zero-point terms cover, with those under 50 cm⁻¹ raised to that. The spread is that of the methods with dispersion. It isn't the whole error, since tunnelling, other paths, anharmonic motion and the other atoms' entropy are left out. None is given where a barrier is too low for the theory, or from a molecule that the method binds by under 3kT. They haven't been checked against measurements, and aren't rates of growth or etching.", "tables": [{"of": "From the gas over the saddle. It's for a free site and an ideal gas at 1 Torr, and holds while adsorbed molecules mostly desorb again. None is given where they would mostly fill the site.", "rates": [{"celsius": 25, "log10_per_second": {"r²SCAN+rVV10": 3.7, "HSE06-D3(BJ)": -1.3, "rev-vdW-DF2": 2.8, "RPBE": -5.5}, "spread_in_decades": 5.0}, {"celsius": 250, "log10_per_second": {"r²SCAN+rVV10": 3.1, "HSE06-D3(BJ)": 0.3, "rev-vdW-DF2": 2.6, "RPBE": -2.1}, "spread_in_decades": 2.8}, {"celsius": 600, "log10_per_second": {"r²SCAN+rVV10": 3.0, "HSE06-D3(BJ)": 1.3, "rev-vdW-DF2": 2.7, "RPBE": -0.1}, "spread_in_decades": 1.7}]}, {"of": "From the adsorbed complex over the saddle. The molecule can desorb instead, so this doesn't rank gases by how readily they react.", "rates": [{"celsius": 25, "log10_per_second": {"r²SCAN+rVV10": 11.0, "HSE06-D3(BJ)": 6.8, "rev-vdW-DF2": 11.6, "RPBE": null}, "spread_in_decades": 4.8}, {"celsius": 250, "log10_per_second": {"r²SCAN+rVV10": 11.7, "HSE06-D3(BJ)": 9.3, "rev-vdW-DF2": null, "RPBE": null}}]}, {"of": "Backwards from the path's end over the saddle. ", "rates": [{"celsius": 25, "log10_per_second": {"r²SCAN+rVV10": -20.9, "HSE06-D3(BJ)": -23.0, "rev-vdW-DF2": -20.2, "RPBE": -18.7}, "spread_in_decades": 2.8}, {"celsius": 250, "log10_per_second": {"r²SCAN+rVV10": -6.4, "HSE06-D3(BJ)": -7.6, "rev-vdW-DF2": -6.0, "RPBE": -5.1}, "spread_in_decades": 1.6}, {"celsius": 600, "log10_per_second": {"r²SCAN+rVV10": 1.4, "HSE06-D3(BJ)": 0.6, "rev-vdW-DF2": 1.6, "RPBE": 2.1}, "spread_in_decades": 1.0}]}]}, "states": {"about": "All of these are r²SCAN+rVV10's, unless a key names another method. An atom's number is its place in the cell, and a bonded neighbour is any atom within about 1.3 times the sum of the covalent radii, which at a saddle can be a mere contact. Energies count from the surface before the step, with any arriving gas far away. An imaginary wavenumber is from DFT's curvature along a direction that the optimiser's model gave, so its size is roughly a lower limit. A slab's gap and edges are those of the whole thin slab at its k-points, surface states and underside included, so they aren't the material's own. Those points omit Γ, so they can overstate even the slab's gap, and serve only to compare states. Where a molecule has no bound empty level, its LUMO is a state of its box. The dipole is the whole cell's, and is positive where its positive end is on top. Bader's charges are from VASP's smooth valence density, in basins that critic2 found, and in tests lay up to 0.23 e from those of our DFT code (about 6% of Si's, and 10% of H's). ", "in_order": [{"state": "the surface before the step", "is": "a minimum", "bonded_neighbours_Å": {"Ga49": "As43 2.42, As59 2.42, As55 2.42"}, "bader_charges_e": {"Ga49": 0.65}, "gap_eV": {"r²SCAN+rVV10": 1.69, "HSE06-D3(BJ)": 2.03}, "band_edges_from_the_vacuum_eV": {"r²SCAN+rVV10": {"highest_filled": -5.54, "lowest_empty": -3.86}, "HSE06-D3(BJ)": {"highest_filled": -5.7, "lowest_empty": -3.67}}, "dipole_e_Å": 0.0}, {"state": "the arriving gas", "is": "a molecule of NF₃", "lengths_Å": {"F62–N61": 1.38}, "bonded_neighbours_Å": {"N61": "F64 1.38, F63 1.38, F62 1.38", "F62": "N61 1.38"}, "bader_charges_e": {"N61": 0.9, "F62": -0.3}, "homo_lumo_gap_eV": {"r²SCAN+rVV10": 8.01, "HSE06-D3(BJ)": 9.67}}, {"state": "the adsorbed complex", "is": "a minimum off the path, the lowest that was found with the gas whole, which may lie at another site", "energy_eV": -0.24, "lengths_Å": {"F62–N61": 1.37, "N61–Ga49": 2.74, "F63–Ga49": 3.42}, "bonded_neighbours_Å": {"Ga49": "As43 2.42, As59 2.43, As55 2.43", "N61": "F62 1.37, F64 1.37, F63 1.38", "F62": "N61 1.37", "F63": "N61 1.38"}, "bader_charges_e": {"Ga49": 0.69, "N61": 0.86, "F62": -0.3, "F63": -0.29, "sum over the atoms from the gas": -0.03}, "gap_eV": {"r²SCAN+rVV10": 1.69, "HSE06-D3(BJ)": 2.04}, "dipole_e_Å": 0.08}, {"state": "the path's start", "is": "a minimum", "energy_eV": -0.2, "lengths_Å": {"F62–N61": 1.41, "Ga49–F62": 2.82}}, {"state": "the saddle", "is": "a saddle", "energy_eV": -0.12, "lengths_Å": {"F62–N61": 1.58, "Ga49–F62": 2.25}, "imaginary_wavenumber_per_cm": 274, "bonded_neighbours_Å": {"Ga49": "F62 2.25, As59 2.43, As55 2.43, As43 2.44", "N61": "F63 1.35, F64 1.36, F62 1.58", "F62": "N61 1.58, Ga49 2.25"}, "bader_charges_e": {"Ga49": 0.77, "N61": 0.85, "F62": -0.41, "sum over the atoms from the gas": -0.13}, "gap_eV": {"r²SCAN+rVV10": 1.18, "HSE06-D3(BJ)": 1.78}, "dipole_e_Å": 0.12}, {"state": "the path's end", "is": "a minimum", "energy_eV": -2.11, "lengths_Å": {"F62–N61": 3.01, "Ga49–F62": 1.8}, "bonded_neighbours_Å": {"Ga49": "F62 1.80, As59 2.47, As55 2.47, As43 2.48", "N61": "F63 1.41, F64 1.42, As56 1.99", "F62": "Ga49 1.80"}, "bader_charges_e": {"Ga49": 1.06, "N61": 0.25, "F62": -0.74, "sum over the atoms from the gas": -1.21}, "gap_eV": {"r²SCAN+rVV10": 1.64, "HSE06-D3(BJ)": 2.01}, "dipole_e_Å": -0.36, "other_bonds_since_the_reactants": "As56–N61 formed"}]}, "structures": {"about": "Positions in Å of the reacting groups and the atoms that hold them, with the vacuum along +z. The minima and saddles are r²SCAN+rVV10's. The slab is periodic in its plane, so two bonded atoms may be printed a cell apart.", "the path's start": "As43 3.99 -1.43 12.24; Ga49 3.98 0.41 13.82; As55 5.99 1.59 14.48; As56 6.00 -4.07 14.47; As59 1.99 1.61 14.47; N61 4.04 -2.09 16.76; F62 3.44 -0.93 16.24; F63 3.26 -2.33 17.86; F64 5.18 -1.57 17.33", "the saddle": "As43 3.99 -1.41 12.27; Ga49 3.96 0.39 13.91; As55 5.98 1.62 14.47; As56 6.01 -4.14 14.45; As59 1.97 1.64 14.47; N61 4.62 -1.95 16.05; F62 3.67 -0.70 15.86; F63 4.03 -2.52 17.12; F64 5.70 -1.33 16.61", "the path's end": "As43 3.96 -1.34 12.26; Ga49 3.98 0.17 14.22; As55 5.97 1.61 14.52; As56 6.00 -4.38 14.04; As59 2.00 1.62 14.50; N61 5.99 -3.30 15.71; F62 3.96 -1.08 15.50; F63 6.70 -4.12 16.61; F64 6.94 -2.27 15.46"}, "run_times": ["search for the step's paths with the learned potential PET-MAD and D3(BJ) (64 atoms): 807 s on 16 vCPUs (AMD EPYC).", "starts for a second search with the learned potential PET-MAD and D3(BJ) (64 atoms): 203 s on 8 vCPUs (AMD EPYC).", "searches for saddles and their ends with a learned potential, and not DFT (64 atoms): 19 s on one shared H100.", "r²SCAN+rVV10 relaxation in VASP, with the learned potential PET-MAD choosing the steps, 8 runs (60 to 64 atoms): 607 to 7,495 s each on 32 vCPUs (AMD EPYC, Intel Xeon).", "r²SCAN+rVV10 single point in VASP, after a rough start in RPBE, 10 runs (60 to 64 atoms): 350 to 1,426 s each on 32 vCPUs (AMD EPYC, Intel Xeon).", "r²SCAN+rVV10 relaxation of a molecule in VASP, with the learned potential PET-MAD choosing the steps (4 atoms): 192 s on 8 vCPUs (AMD EPYC).", "r²SCAN+rVV10 single point of a molecule in VASP, after a rough start in RPBE (4 atoms): 182 s on 8 vCPUs (AMD EPYC).", "r²SCAN+rVV10 search for saddles and their ends in VASP, with the learned potential PET-MAD choosing the steps (64 atoms): 20,651 s on 32 vCPUs (AMD EPYC).", "rev-vdW-DF2 single point in VASP, after a rough start in RPBE, 5 runs (60 to 64 atoms): 731 to 905 s each on 32 vCPUs (AMD EPYC, Intel Xeon).", "RPBE single point in VASP, after a rough start in RPBE, 5 runs (60 to 64 atoms): 283 to 886 s each on 32 vCPUs (AMD EPYC, Intel Xeon).", "HSE06-D3(BJ) single point in VASP, after a rough start in RPBE, 5 runs (60 to 64 atoms): 2,884 to 3,469 s each on 32 vCPUs (AMD EPYC).", "rev-vdW-DF2 single point of a molecule in VASP, after a rough start in RPBE (4 atoms): 37 s on 8 vCPUs (AMD EPYC).", "RPBE single point of a molecule in VASP, after a rough start in RPBE (4 atoms): 19 s on 8 vCPUs (AMD EPYC).", "HSE06-D3(BJ) single point of a molecule in VASP, after a rough start in RPBE (4 atoms): 32 s on 8 vCPUs (AMD EPYC).", "r²SCAN+rVV10 force constants by finite differences in VASP, 4 runs (60 to 64 atoms): 3,250 to 14,341 s each on 32 vCPUs (AMD EPYC, Intel Xeon).", "r²SCAN+rVV10 force constants by finite differences in VASP (4 atoms): 621 s on 8 vCPUs (AMD EPYC)."]}